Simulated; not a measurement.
{"material": "amorphous SiO₂/largely crystalline HfO₂ with an oxide layer of 75% Be and 25% Y", "family": "dipole layers between amorphous silica and largely crystalline hafnia", "design": {"dopant": "Be", "codopant": "Y", "share": 25}, "added_cations_1e14_per_cm2": {"Be": 5.44, "Y": 1.81}, "method": "Learned potentials made this structure. NEP89 quenched the two films, and PET-MAD relaxed them, and then, with every mass set to 25 u, melted the middle of the stack at 5000 K, held it at 3200 K for 4.5 ps, cooled it to 1400 K in 9 ps and then to 100 K, and relaxed it. r²SCAN at 500 eV (PAW, Γ point, dipole correction) then relaxed it for up to 12 steps, towards 0.12 eV/Å. Atoms tagged 0 stayed where the potentials put them, and those tagged 2 moved as one body. The undoped stacks' and crystalline oxides' values were calculated beforehand in the DFT code, with the same PAW files. A threshold shift is the vacuum step of a blank, which is the same stack with a layer of HfO₂, less this stack's.", "check_against_measurements": "This method missed its check: for six elements, differences between mean shifts were 0.32 V off, where 0.25 was allowed and predicting no change gives 0.44. That supports a large change's direction, and not its size. The other quantities are unchecked. No measured shift was compared for Be. Measured with Y alone, in other stacks: −0.14 V for 0.1 nm of its oxide, and −0.22 V for 0.7 nm (Zheng et al., IEEE Transactions on Electron Devices, 2022).", "limits": "There is no silicon channel, gate metal or fixed charge, and the layer was put at the interface by hand. The potentials have no explicit long-range electrostatics. PET-MAD's energies favour large dipoles more than r²SCAN's do, so it probably exaggerates differences between layers. The slab's free faces can set its gap. The melt's height is fixed by an assumed volume for each oxide, which the added thickness mostly repeats.", "note": "This is one small glass. Its step scatters from glass to glass by 0.6 to 1.2 V, depending on the layer, so only the mean of many is a prediction. A state's shares are as the DFT code divides it among the atoms, and another division would give other shares.", "zero_of_the_shifts": "The blank only adds HfO₂ to HfO₂, which should shift nothing, yet its vacuum step lies 0.26 ± 0.05 V from that of the stack with no layer, for an unknown cause. So the zero of these shifts is unsure by about that much, and those from the blank were mostly more negative than the measured ones. This layer's mean shift is negative from the blank and positive from the stack with no layer, so the calculation doesn't show which way it moves a threshold.", "threshold_shift_of_all_cells_V": {"mean": -0.084, "standard_error": 0.073, "cells": 128, "mean_from_the_stack_with_no_layer": 0.18}, "r2SCAN": {"vacuum_step_hafnia_less_silica_eV": -1.654, "slab_gap_eV": 4.147, "highest_filled_state_shares": {"O": 0.93, "Si": 0.03, "Hf": 0.0, "Be": 0.03, "Y": 0.0}, "lowest_empty_state_shares": {"O": 0.4, "Si": 0.0, "Hf": 0.6, "Be": 0.0, "Y": 0.0}, "threshold_shift_V": 0.364, "largest_force_left_eV_per_angstrom": 0.09, "dopants": {"Be": {"effective_coordination_number": 3.21, "oxygen_bond_angstrom": 1.588, "share_of_its_oxygens_on_Si": 0.31, "share_of_its_oxygens_on_Hf": 0.69}, "Y": {"effective_coordination_number": 4.52, "oxygen_bond_angstrom": 2.222, "share_of_its_oxygens_on_Si": 0.38, "share_of_its_oxygens_on_Hf": 0.5}}, "Si_O_Si_bridges": 44, "oxygens_on_one_Si": 8, "O_O_bonds": 0}, "structure_from_the_learned_potentials": {"cell_angstrom": [10.5, 10.5, 28.0], "elements": "O Si O Si O O O Si Si Si Si O O O O O O O Si O O O O O O O O Si Si O O O Si Si Si Si O O O O O Si O Si Si O O Si O O O Si Si Si O O Si O O O O O O O O O O Si Si O O Si O O O Hf Hf O O O O Hf Hf O O Hf O O O Hf Hf O Hf O O O O O O Hf Hf Hf O Hf Hf O O O O O O O O O Hf Hf Hf O O O O Hf Hf O O O Hf O O Hf O Hf Hf O Hf O O O O Hf O O O O O O Be O O Y O O O O O Be Be Be Y Be Be", "tags": "00011100100010000111001100100010110000110000111000011111110011111011111012211122112222122111112111222211121111111112222122222211112121212212222211111111111111111", "positions_angstrom": [[5.39, 8.342, 5.774], [2.246, 3.444, 5.857], [2.34, 6.485, 7.842], [2.095, 7.803, 11.845], [9.162, 5.301, 10.622], [7.162, 9.173, 14.385], [1.194, 2.421, 5.14], [0.856, 8.887, 6.356], [7.823, 4.603, 10.06], [4.861, 2.137, 6.472], [2.404, 6.354, 6.212], [0.125, 1.775, 7.465], [9.644, 9.44, 10.257], [1.341, 10.381, 5.918], [5.27, 7.155, 8.089], [6.27, 3.005, 6.484], [5.158, 4.375, 8.332], [1.006, 0.122, 11.573], [2.098, 1.024, 10.871], [5.86, 7.296, 12.838], [3.773, 2.955, 5.565], [7.704, 4.504, 8.368], [9.211, 10.052, 12.799], [3.457, 3.718, 10.181], [3.962, 6.274, 5.844], [1.108, 8.76, 7.953], [2.344, 7.863, 10.206], [6.443, 4.4, 7.337], [5.823, 9.786, 6.387], [7.312, 9.922, 5.798], [7.446, 0.441, 10.168], [1.628, 7.661, 5.617], [6.67, 5.862, 12.577], [7.035, 1.85, 10.869], [0.986, 2.712, 8.445], [5.941, 8.342, 8.945], [6.418, 5.698, 6.345], [5.719, 9.681, 8.016], [3.18, 8.934, 12.309], [0.541, 8.201, 12.143], [4.353, 1.982, 8.023], [0.433, 1.247, 5.961], [5.031, 0.62, 5.914], [8.786, 10.09, 6.351], [10.276, 9.567, 11.739], [5.0, 8.617, 10.234], [2.422, 6.533, 12.702], [1.553, 7.498, 8.855], [9.752, 8.802, 6.088], [9.444, 0.815, 5.499], [1.853, 4.984, 5.522], [2.604, 3.847, 11.556], [0.156, 5.145, 10.11], [5.805, 8.723, 13.59], [9.468, 1.871, 14.418], [2.195, 2.264, 11.959], [4.335, 9.565, 11.35], [5.61, 2.377, 10.28], [0.121, 3.906, 9.092], [8.699, 10.322, 7.966], [7.502, 8.362, 9.332], [6.692, 5.424, 10.931], [8.131, 6.036, 13.182], [0.354, 6.565, 9.386], [1.633, 1.697, 9.508], [2.088, 3.343, 7.456], [1.278, 4.709, 11.217], [8.317, 9.792, 9.434], [4.626, 3.097, 9.21], [8.038, 3.044, 10.481], [5.501, 9.872, 12.437], [5.295, 6.881, 6.487], [6.34, 8.904, 17.161], [7.781, 0.583, 22.856], [7.453, 9.333, 21.043], [4.807, 5.821, 18.667], [9.865, 9.313, 18.76], [0.815, 7.591, 19.212], [10.222, 0.588, 22.805], [4.924, 9.339, 20.847], [10.39, 4.983, 14.343], [2.16, 3.991, 17.607], [1.09, 4.083, 21.332], [2.53, 4.082, 22.858], [4.971, 7.587, 22.805], [8.926, 5.833, 22.432], [7.073, 1.653, 12.467], [7.781, 4.083, 22.86], [2.203, 2.333, 21.044], [9.772, 2.222, 18.698], [9.98, 3.324, 15.561], [3.64, 4.114, 19.004], [7.34, 4.18, 17.296], [5.659, 0.609, 19.128], [2.531, 0.582, 22.858], [3.279, 5.698, 17.101], [8.824, 0.468, 18.742], [0.616, 2.28, 17.143], [7.453, 2.334, 21.044], [3.675, 5.832, 22.433], [3.676, 9.331, 22.432], [6.34, 4.084, 21.333], [2.503, 0.156, 15.312], [10.015, 5.936, 18.748], [1.874, 0.46, 17.29], [2.203, 9.333, 21.043], [8.794, 4.367, 18.734], [2.433, 7.859, 15.534], [6.53, 0.769, 15.438], [8.653, 2.598, 17.031], [8.349, 4.673, 15.609], [3.699, 7.506, 18.84], [1.807, 3.642, 15.491], [3.281, 4.12, 13.01], [4.869, 2.452, 18.711], [1.089, 0.583, 21.332], [8.927, 2.333, 22.433], [10.222, 4.088, 22.802], [10.176, 2.34, 20.848], [0.84, 4.089, 19.163], [7.781, 7.583, 22.857], [1.09, 7.583, 21.33], [8.926, 9.333, 22.432], [2.53, 7.581, 22.856], [10.174, 9.342, 20.846], [10.174, 5.842, 20.846], [5.028, 9.218, 18.675], [0.645, 9.28, 17.222], [0.876, 0.601, 19.166], [2.163, 7.572, 17.5], [2.203, 5.832, 21.043], [7.952, 0.642, 13.882], [6.34, 7.583, 21.332], [3.286, 9.62, 17.715], [6.34, 0.582, 21.331], [4.697, 2.582, 14.534], [7.453, 5.832, 21.046], [10.222, 7.588, 22.802], [0.771, 5.853, 17.165], [3.676, 2.332, 22.434], [4.925, 2.339, 20.849], [4.971, 4.087, 22.804], [4.971, 0.584, 22.804], [4.924, 5.842, 20.848], [5.799, 2.88, 16.927], [3.18, 2.058, 17.617], [7.068, 7.522, 17.885], [6.184, 7.576, 19.271], [6.15, 4.051, 19.179], [1.892, 5.796, 14.593], [8.741, 7.569, 18.318], [6.437, 6.035, 17.392], [4.77, 9.034, 14.839], [3.573, 0.369, 10.712], [5.878, 4.71, 13.336], [8.892, 5.43, 14.294], [6.26, 9.667, 15.727], [5.682, 2.031, 15.602], [2.683, 2.061, 14.25], [3.215, 9.174, 15.13], [4.767, 3.827, 13.601]]}, "structure_after_r2SCAN": {"cell_angstrom": [10.5, 10.5, 28.0], "elements": "O Si O Si O O O Si Si Si Si O O O O O O O Si O O O O O O O O Si Si O O O Si Si Si Si O O O O O Si O Si Si O O Si O O O Si Si Si O O Si O O O O O O O O O O Si Si O O Si O O O Hf Hf O O O O Hf Hf O O Hf O O O Hf Hf O Hf O O O O O O Hf Hf Hf O Hf Hf O O O O O O O O O Hf Hf Hf O O O O Hf Hf O O O Hf O O Hf O Hf Hf O Hf O O O O Hf O O O O O O Be O O Y O O O O O Be Be Be Y Be Be", "tags": "00011100100010000111001100100010110000110000111000011111110011111011111012211122112222122111112111222211121111111112222122222211112121212212222211111111111111111", "positions_angstrom": [[5.39, 8.342, 5.774], [2.246, 3.444, 5.857], [2.34, 6.485, 7.842], [2.161, 7.8, 11.794], [9.166, 5.277, 10.625], [7.23, 9.08, 14.271], [1.194, 2.421, 5.14], [0.856, 8.887, 6.356], [7.85, 4.558, 10.042], [4.861, 2.137, 6.472], [2.404, 6.354, 6.212], [0.125, 1.775, 7.465], [9.696, 9.377, 10.201], [1.341, 10.381, 5.918], [5.27, 7.155, 8.089], [6.27, 3.005, 6.484], [5.158, 4.375, 8.332], [1.026, 0.1, 11.549], [2.109, 1.005, 10.837], [5.868, 7.246, 12.726], [3.773, 2.955, 5.565], [7.704, 4.504, 8.368], [9.229, 9.967, 12.716], [3.474, 3.7, 10.152], [3.962, 6.274, 5.844], [1.108, 8.76, 7.953], [2.371, 7.94, 10.164], [6.443, 4.4, 7.337], [5.823, 9.786, 6.387], [7.312, 9.922, 5.798], [7.473, 0.389, 10.172], [1.628, 7.661, 5.617], [6.705, 5.821, 12.531], [7.076, 1.82, 10.825], [0.986, 2.712, 8.445], [5.941, 8.342, 8.945], [6.418, 5.698, 6.345], [5.719, 9.681, 8.016], [3.22, 8.937, 12.313], [0.609, 8.165, 12.13], [4.353, 1.982, 8.023], [0.433, 1.247, 5.961], [5.031, 0.62, 5.914], [8.786, 10.09, 6.351], [10.325, 9.506, 11.682], [4.992, 8.594, 10.22], [2.542, 6.477, 12.536], [1.553, 7.498, 8.855], [9.752, 8.802, 6.088], [9.444, 0.815, 5.499], [1.853, 4.984, 5.522], [2.629, 3.836, 11.519], [0.163, 5.129, 10.127], [5.864, 8.661, 13.489], [9.542, 1.821, 14.232], [2.212, 2.251, 11.914], [4.361, 9.563, 11.327], [5.648, 2.36, 10.252], [0.121, 3.906, 9.092], [8.699, 10.322, 7.966], [7.505, 8.338, 9.319], [6.693, 5.334, 10.906], [8.167, 6.06, 13.103], [0.388, 6.559, 9.437], [1.643, 1.681, 9.483], [2.088, 3.343, 7.456], [1.273, 4.652, 11.224], [8.345, 9.751, 9.422], [4.651, 3.086, 9.199], [8.096, 2.99, 10.414], [5.566, 9.851, 12.372], [5.295, 6.881, 6.487], [6.428, 8.817, 16.981], [7.824, 0.494, 22.622], [7.496, 9.244, 20.809], [4.868, 5.739, 18.425], [9.902, 9.218, 18.53], [0.862, 7.501, 18.984], [10.264, 0.499, 22.572], [4.967, 9.25, 20.613], [10.473, 4.92, 14.126], [2.231, 3.904, 17.404], [1.133, 3.994, 21.098], [2.573, 3.993, 22.624], [5.014, 7.498, 22.571], [8.969, 5.744, 22.198], [7.111, 1.649, 12.425], [7.824, 3.994, 22.626], [2.246, 2.244, 20.81], [9.828, 2.124, 18.471], [10.064, 3.27, 15.362], [3.707, 4.029, 18.778], [7.408, 4.111, 17.083], [5.712, 0.525, 18.906], [2.574, 0.493, 22.624], [3.348, 5.607, 16.864], [8.875, 0.375, 18.507], [0.677, 2.174, 16.92], [7.496, 2.245, 20.811], [3.718, 5.743, 22.199], [3.719, 9.242, 22.198], [6.383, 3.995, 21.099], [2.537, 0.062, 15.117], [10.067, 5.848, 18.517], [1.92, 0.362, 17.083], [2.246, 9.244, 20.81], [8.85, 4.284, 18.531], [2.479, 7.793, 15.332], [6.595, 0.685, 15.316], [8.715, 2.522, 16.814], [8.473, 4.657, 15.461], [3.755, 7.419, 18.606], [1.857, 3.579, 15.309], [3.359, 4.09, 12.946], [4.935, 2.367, 18.478], [1.132, 0.494, 21.098], [8.97, 2.244, 22.2], [10.264, 3.999, 22.568], [10.218, 2.251, 20.614], [0.893, 3.996, 18.933], [7.824, 7.494, 22.623], [1.133, 7.494, 21.096], [8.969, 9.244, 22.198], [2.573, 7.492, 22.622], [10.217, 9.253, 20.612], [10.217, 5.753, 20.613], [5.084, 9.136, 18.457], [0.696, 9.185, 17.011], [0.918, 0.509, 18.946], [2.214, 7.49, 17.289], [2.246, 5.743, 20.809], [8.008, 0.584, 13.78], [6.383, 7.494, 21.098], [3.343, 9.549, 17.517], [6.382, 0.493, 21.097], [4.767, 2.465, 14.358], [7.496, 5.743, 20.812], [10.264, 7.499, 22.569], [0.842, 5.767, 16.945], [3.718, 2.243, 22.2], [4.968, 2.25, 20.615], [5.014, 3.998, 22.571], [5.014, 0.496, 22.57], [4.967, 5.753, 20.614], [5.868, 2.814, 16.712], [3.245, 1.966, 17.39], [7.124, 7.434, 17.666], [6.232, 7.478, 19.047], [6.212, 3.968, 18.952], [1.976, 5.73, 14.428], [8.792, 7.47, 18.091], [6.496, 5.959, 17.159], [4.831, 8.973, 14.732], [3.59, 0.362, 10.697], [5.945, 4.679, 13.344], [8.989, 5.397, 14.138], [6.34, 9.587, 15.584], [5.747, 1.942, 15.424], [2.747, 1.976, 14.129], [3.263, 9.101, 14.931], [4.839, 3.76, 13.509]]}, "run_times": ["melt and quench of 2 cells with the learned potential PET-MAD, 64 runs (161 atoms): 2,073 to 7,025 s each on 4 vCPUs (AMD EPYC, Intel Xeon).", "r²SCAN relaxation, 128 runs (161 atoms): 112 to 794 s each on 16 vCPUs (AMD EPYC, Intel Xeon).", "HSE06 single point, 4 runs (161 atoms): 350 to 705 s each on 16 vCPUs (AMD EPYC, Intel Xeon)."]}